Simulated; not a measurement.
{"formula": "C6H2Cl3NO2", "space_group": "P-1", "property": "spin–orbit splittings at the band edges", "method": {"name": "r²SCAN with spin–orbit coupling", "program": "dft", "known_error": "In our tests on 11 semiconductors with no atom heavier than tellurium, r²SCAN's split-off energies were typically 5% under the measured ones (in Carrier and Wei, arXiv:cond-mat/0403409), while its gaps are usually too narrow, and its spin splittings have had only one test against measurement (Sakano et al., arXiv:1205.3005)."}, "notes": ["The bands, and so the gap, were made self-consistent with spin–orbit coupling, with no atom moved.", "The crystal has an inversion, which with time reversal keeps every level twofold, so no band's spins are split.", "Coordinates of k are in the reciprocal axes of the conventional cell.", "The remaining notes are on the crystal's structure and ground state.", "In a crystal of molecules, the gap in r²SCAN+rVV10 was typically 35 to 45% narrower than by G₀W₀ in our tests."], "structure": {"cell": {"a": 7.329, "b": 7.666, "c": 14.233, "alpha": 84.88, "beta": 78.54, "gamma": 82.37}, "sites": [["C", "2i", 0.0286, 0.2492, 0.4891], ["C", "2i", 0.0709, 0.5305, 0.6613], ["C", "2i", 0.1146, 0.3984, 0.3319], ["C", "2i", 0.1636, 0.2889, 0.4081], ["C", "2i", 0.1585, 0.6776, 0.5079], ["C", "2i", 0.209, 0.5664, 0.5829], ["C", "2i", 0.2029, 0.0606, 0.9405], ["C", "2i", 0.2213, 0.1027, 0.0306], ["C", "2i", 0.2551, 0.8874, 0.9165], ["C", "2i", 0.291, 0.9745, 0.0954], ["C", "2i", 0.326, 0.7567, 0.9777], ["C", "2i", 0.3447, 0.8016, 0.067], ["H", "2i", 0.1494, 0.1599, 0.8906], ["H", "2i", 0.2185, 0.4301, 0.2696], ["H", "2i", 0.3522, 0.5077, 0.5806], ["H", "2i", 0.3666, 0.6236, 0.9558], ["O", "2i", 0.0033, 0.3842, 0.8105], ["O", "2i", 0.155, 0.9502, 0.7723], ["O", "2i", 0.2823, 0.33, 0.7262], ["O", "2i", 0.2992, 0.6901, 0.7985], ["N", "2i", 0.1233, 0.4066, 0.7383], ["N", "2i", 0.2353, 0.8393, 0.8221], ["Cl", "2i", 0.0898, 0.1158, 0.5831], ["Cl", "2i", 0.1552, 0.3161, 0.0631], ["Cl", "2i", 0.3129, 0.0271, 0.2061], ["Cl", "2i", 0.3285, 0.7225, 0.4101], ["Cl", "2i", 0.3947, 0.2051, 0.4027], ["Cl", "2i", 0.4429, 0.6442, 0.1414]], "relaxed_in": "r²SCAN+rVV10", "starting_structure": "a measured one from the Crystallography Open Database"}, "values": {"r²SCAN_gap_without_the_coupling_eV": 2.66, "r²SCAN_gap_with_the_coupling_eV": 2.66, "valence_top_at": "zone-boundary point k = (0, 0.5, 0)", "conduction_bottom_at": "near k = (−0.21, 0.25, 0.08)", "valence_spin_splitting_meV": 0, "valence_spin_splitting_coefficient_α_eV_Å": 0, "conduction_spin_splitting_meV": 0, "conduction_spin_splitting_coefficient_α_eV_Å": 0}, "ground_state": {"method": "r²SCAN+rVV10", "program": "dft", "energy_above_hull_meV_per_atom": 405, "magnetic_order": "none"}, "notes_on_the_results": {"notes": ["Without the coupling, neither edge is a threefold level that lies clear of the other bands, so no split-off energy is given.", "The remaining notes are on the crystal's structure and ground state.", "Its volume ends 6% smaller than in the measured structure from which it began. The calculation leaves out thermal and zero-point expansion."]}, "run_times": {"this_property": ["r²SCAN single point, 2 runs (56 atoms): 18 s (18 k-points) and 53 s (60 k-points) on 16 vCPUs (Intel Xeon).", "r²SCAN single point with band energies, 2 runs (56 atoms, 18 k-points): 58 s (bands at 96 k-points) and 80 s (bands at 85 k-points) on 16 vCPUs (Intel Xeon).", "r²SCAN+SOC single point with band energies (56 atoms, 18 k-points, with a search for the band edges over many further k-points): 84 s on 16 vCPUs (Intel Xeon).", "Together these used 78 vCPU-minutes."]}}